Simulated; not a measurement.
{"material": "amorphous SiO₂/largely crystalline HfO₂ with an oxide layer of Mg", "family": "dipole layers between amorphous silica and largely crystalline hafnia", "design": {"dopant": "Mg", "codopant": null, "share": 50}, "added_cations_1e14_per_cm2": {"Mg": 7.26}, "method": "Learned potentials made this structure. NEP89 quenched the two films, and PET-MAD relaxed them, and then, with every mass set to 25 u, melted the middle of the stack at 5000 K, held it at 3200 K for 4.5 ps, cooled it to 1400 K in 9 ps and then to 100 K, and relaxed it. r²SCAN at 500 eV (PAW, Γ point, dipole correction) then relaxed it for up to 12 steps, towards 0.12 eV/Å. Atoms tagged 0 stayed where the potentials put them, and those tagged 2 moved as one body. A threshold shift is the vacuum step of a blank, which is the same stack with a layer of HfO₂, less this stack's.", "check_against_measurements": "This method missed its check: for six elements, differences between mean shifts were 0.32 V off, where 0.25 was allowed and predicting no change gives 0.44. That supports a large change's direction, and not its size. The other quantities are unchecked.", "limits": "There is no silicon channel, gate metal or fixed charge, and the layer was put at the interface by hand. The potentials have no explicit long-range electrostatics. PET-MAD's energies favour large dipoles more than r²SCAN's do, so it probably exaggerates differences between layers. The slab's free faces can set its gap.", "note": "This is one small glass. Its step scatters by about 0.8 V from glass to glass, so only the mean of many is a prediction. A state's shares are as the DFT code divides it among the atoms, and another division would give other shares.", "caution": "Some of these results are doubtful; see the notes after them.", "zero_of_the_shifts": "The blank only adds HfO₂ to HfO₂, which should shift nothing, yet its vacuum step lies 0.26 ± 0.05 V from that of the stack with no layer, for an unknown cause. So the zero of these shifts is unsure by about that much, and those from the blank were mostly more negative than the measured ones.", "threshold_shift_of_all_cells_V": {"mean": -0.404, "standard_error": 0.085, "cells": 128, "mean_from_the_stack_with_no_layer": -0.139}, "r2SCAN": {"vacuum_step_hafnia_less_silica_eV": -0.572, "slab_gap_eV": 3.752, "highest_filled_state_shares": {"Si": 0.0, "O": 0.95, "Hf": 0.05, "Mg": 0.0}, "lowest_empty_state_shares": {"Si": 0.0, "O": 0.46, "Hf": 0.54, "Mg": 0.0}, "threshold_shift_V": -0.588, "largest_force_left_eV_per_angstrom": 0.095, "dopants": {"Mg": {"effective_coordination_number": 4.39, "oxygen_bond_angstrom": 2.037, "share_of_its_oxygens_on_Si": 0.6, "share_of_its_oxygens_on_Hf": 0.56}}, "Si_O_Si_bridges": 42, "oxygens_on_one_Si": 12, "O_O_bonds": 0}, "structure_from_the_learned_potentials": {"cell_angstrom": [10.5, 10.5, 28.0], "elements": "Si Si O O Si O Si O Si Si O O O O O O Si O O Si O O Si O O O O O Si O O O O Si O O Si Si O O Si O Si Si O O Si Si O O O O O O Si O O O O O O O Si O O Si O Si Si O O Si O O O O O O Hf O Hf O O O Hf O O O O O O O Hf O O Hf O O O Hf O Hf Hf Hf Hf O Hf O Hf Hf O Hf O O O O O Hf O O Hf Hf O O Hf Hf O O O O O O O O O Hf Hf O O O Hf O Hf Hf Mg O Mg Mg Mg Mg O Mg Mg O O O O O Mg O", "tags": "0101000011100001110111100100111111100110000111000101011000111001111011102221111221112111112212221111212212212112212121122121211112111222112111121111111111111111", "positions_angstrom": [[4.026, 0.804, 5.996], [9.272, 3.385, 13.532], [7.85, 9.579, 5.15], [7.547, 6.602, 10.045], [6.425, 9.243, 5.908], [7.815, 1.216, 8.364], [9.622, 6.257, 5.825], [5.628, 2.714, 8.643], [4.378, 8.596, 12.12], [2.624, 2.482, 10.728], [0.959, 5.638, 11.881], [0.784, 2.546, 5.305], [5.471, 4.987, 5.356], [0.204, 5.222, 5.125], [9.85, 6.064, 7.444], [3.975, 7.57, 13.287], [7.134, 2.49, 9.13], [1.801, 9.787, 9.171], [6.724, 6.075, 7.417], [6.963, 5.507, 8.942], [10.306, 4.252, 9.471], [3.634, 3.646, 10.211], [10.261, 3.268, 10.744], [9.876, 7.841, 5.478], [8.093, 5.905, 5.316], [4.861, 9.98, 12.936], [2.8, 4.302, 5.244], [1.184, 4.244, 7.318], [6.87, 7.135, 11.473], [7.167, 1.844, 10.644], [1.471, 6.178, 9.152], [2.216, 1.832, 9.31], [8.772, 1.754, 16.518], [4.622, 3.973, 8.964], [5.498, 5.192, 9.561], [3.598, 0.368, 7.529], [8.024, 10.09, 8.273], [1.746, 6.449, 10.767], [2.401, 10.219, 13.808], [4.524, 2.376, 5.84], [1.084, 0.961, 5.608], [5.212, 10.276, 5.524], [9.383, 9.387, 5.72], [8.435, 0.82, 10.82], [9.249, 3.712, 11.94], [0.664, 10.259, 11.603], [1.238, 4.073, 5.706], [2.177, 0.593, 8.318], [4.113, 4.438, 7.497], [7.333, 9.857, 14.631], [6.049, 7.687, 5.509], [3.307, 6.572, 10.923], [2.629, 0.649, 5.127], [8.411, 9.894, 9.881], [8.241, 9.421, 13.404], [6.734, 9.429, 7.51], [9.28, 9.691, 7.325], [1.032, 0.646, 7.196], [7.73, 4.026, 8.956], [1.257, 3.037, 11.386], [3.226, 9.307, 11.237], [10.432, 10.447, 5.027], [4.257, 4.004, 5.939], [8.382, 0.161, 12.295], [6.338, 5.932, 12.4], [1.714, 9.421, 10.728], [0.969, 7.953, 10.837], [0.467, 5.274, 8.338], [3.606, 0.572, 13.115], [5.634, 8.144, 11.192], [3.275, 1.472, 11.796], [6.55, 6.152, 5.823], [5.542, 9.887, 22.162], [8.008, 8.467, 20.819], [2.992, 10.01, 22.275], [1.586, 8.331, 16.578], [0.982, 6.489, 18.661], [0.34, 1.357, 20.325], [9.695, 5.145, 18.358], [0.015, 10.038, 22.318], [9.844, 1.464, 21.965], [3.334, 4.592, 16.609], [0.223, 8.341, 20.235], [3.455, 6.697, 17.962], [9.61, 4.801, 21.832], [1.574, 6.387, 14.849], [10.159, 4.5, 14.318], [8.433, 6.645, 18.954], [5.689, 4.129, 15.322], [0.211, 4.632, 20.143], [3.103, 6.668, 22.202], [8.032, 4.616, 20.648], [4.844, 1.58, 18.279], [0.607, 3.127, 22.111], [8.476, 6.493, 22.293], [6.763, 10.072, 20.592], [9.792, 9.044, 13.705], [7.928, 6.578, 15.049], [5.408, 5.205, 20.148], [1.839, 5.921, 16.782], [5.571, 1.411, 20.356], [4.804, 8.234, 17.876], [4.247, 8.35, 21.713], [1.936, 3.123, 20.586], [7.158, 3.099, 16.264], [2.759, 8.377, 20.299], [1.648, 10.073, 20.668], [6.999, 0.185, 18.673], [4.298, 1.164, 21.966], [2.51, 10.346, 16.895], [5.958, 6.356, 17.662], [9.669, 8.142, 21.87], [0.416, 6.553, 22.174], [5.504, 8.294, 19.93], [2.837, 4.915, 20.358], [0.888, 0.698, 15.989], [5.824, 1.854, 22.973], [4.569, 4.818, 18.272], [9.988, 6.572, 16.809], [8.694, 3.073, 22.674], [6.973, 6.442, 20.775], [7.731, 7.06, 16.967], [8.082, 0.983, 21.244], [3.656, 3.098, 18.963], [4.366, 5.051, 21.867], [3.831, 3.294, 15.032], [9.008, 8.936, 17.248], [1.34, 9.987, 18.566], [0.633, 4.138, 17.208], [3.523, 3.128, 22.036], [8.255, 4.517, 17.154], [6.498, 8.719, 16.872], [3.583, 4.422, 13.439], [5.595, 6.88, 22.149], [2.777, 1.259, 20.444], [1.73, 6.577, 20.604], [7.752, 10.481, 16.88], [4.096, 10.123, 18.369], [6.055, 4.406, 22.653], [5.949, 3.316, 17.915], [0.286, 2.542, 15.836], [6.124, 1.192, 16.391], [0.221, 8.341, 18.035], [6.884, 2.92, 21.734], [9.928, 6.418, 14.827], [7.987, 8.104, 12.279], [2.692, 8.168, 14.684], [0.496, 0.222, 13.622], [1.586, 4.752, 13.514], [5.379, 10.343, 15.006], [9.7, 1.75, 10.381], [6.838, 5.222, 14.138], [4.306, 5.778, 12.325], [10.001, 1.973, 13.928], [4.367, 1.491, 14.202], [1.833, 3.109, 14.793], [3.977, 9.131, 15.981], [7.811, 3.463, 14.207], [9.851, 8.706, 11.599], [3.466, 1.615, 16.747]]}, "structure_after_r2SCAN": {"cell_angstrom": [10.5, 10.5, 28.0], "elements": "Si Si O O Si O Si O Si Si O O O O O O Si O O Si O O Si O O O O O Si O O O O Si O O Si Si O O Si O Si Si O O Si Si O O O O O O Si O O O O O O O Si O O Si O Si Si O O Si O O O O O O Hf O Hf O O O Hf O O O O O O O Hf O O Hf O O O Hf O Hf Hf Hf Hf O Hf O Hf Hf O Hf O O O O O Hf O O Hf Hf O O Hf Hf O O O O O O O O O Hf Hf O O O Hf O Hf Hf Mg O Mg Mg Mg Mg O Mg Mg O O O O O Mg O", "tags": "0101000011100001110111100100111111100110000111000101011000111001111011102221111221112111112212221111212212212112212121122121211112111222112111121111111111111111", "positions_angstrom": [[4.026, 0.804, 5.996], [9.484, 3.509, 13.457], [7.85, 9.579, 5.15], [7.695, 6.627, 9.939], [6.425, 9.243, 5.908], [7.815, 1.216, 8.364], [9.622, 6.257, 5.825], [5.628, 2.714, 8.643], [4.643, 8.746, 11.98], [2.687, 2.521, 10.673], [1.142, 5.654, 11.789], [0.784, 2.546, 5.305], [5.471, 4.987, 5.356], [0.204, 5.222, 5.125], [9.85, 6.064, 7.444], [4.237, 7.694, 13.113], [7.144, 2.498, 9.119], [1.842, 9.774, 9.146], [6.724, 6.075, 7.417], [7.038, 5.507, 8.917], [10.333, 4.265, 9.451], [3.636, 3.723, 10.157], [10.342, 3.269, 10.703], [9.876, 7.841, 5.478], [8.093, 5.905, 5.316], [5.122, 10.129, 12.772], [2.8, 4.302, 5.244], [1.184, 4.244, 7.318], [7.085, 7.236, 11.36], [7.236, 1.877, 10.642], [1.463, 6.238, 9.093], [2.248, 1.852, 9.276], [9.096, 2.011, 16.394], [4.664, 4.008, 8.951], [5.587, 5.184, 9.57], [3.598, 0.368, 7.529], [8.024, 10.09, 8.273], [1.886, 6.493, 10.672], [2.698, 10.345, 13.749], [4.524, 2.376, 5.84], [1.084, 0.961, 5.608], [5.212, 10.276, 5.524], [9.383, 9.387, 5.72], [8.514, 0.86, 10.767], [9.352, 3.784, 11.869], [0.915, 10.342, 11.601], [1.238, 4.073, 5.706], [2.177, 0.593, 8.318], [4.113, 4.438, 7.497], [7.584, 9.992, 14.531], [6.049, 7.687, 5.509], [3.451, 6.618, 10.736], [2.629, 0.649, 5.127], [8.454, 9.915, 9.861], [8.474, 9.464, 13.336], [6.734, 9.429, 7.51], [9.28, 9.691, 7.325], [1.032, 0.646, 7.196], [7.772, 4.012, 8.897], [1.325, 3.037, 11.351], [3.465, 9.391, 11.086], [10.432, 10.447, 5.027], [4.257, 4.004, 5.939], [8.608, 0.202, 12.231], [6.537, 6.054, 12.286], [1.917, 9.463, 10.714], [1.167, 8.009, 10.869], [0.467, 5.274, 8.338], [3.871, 0.71, 13.016], [5.874, 8.264, 11.033], [3.44, 1.552, 11.699], [6.55, 6.152, 5.823], [5.95, 10.173, 21.945], [8.415, 8.754, 20.602], [3.4, 10.297, 22.058], [1.92, 8.547, 16.364], [1.314, 6.753, 18.458], [0.742, 1.657, 20.102], [10.02, 5.396, 18.192], [0.423, 10.324, 22.101], [10.251, 1.75, 21.748], [3.633, 4.819, 16.427], [0.628, 8.613, 20.024], [3.785, 6.93, 17.796], [10.018, 5.088, 21.615], [1.853, 6.541, 14.678], [10.407, 4.615, 14.219], [8.771, 6.937, 18.757], [5.947, 4.353, 15.255], [0.613, 4.921, 19.941], [3.511, 6.954, 21.986], [8.439, 4.902, 20.431], [5.138, 1.834, 18.109], [1.015, 3.413, 21.895], [8.884, 6.78, 22.076], [7.171, 10.358, 20.375], [10.024, 9.106, 13.636], [8.219, 6.793, 14.859], [5.809, 5.478, 19.926], [2.151, 6.133, 16.614], [5.979, 1.698, 20.139], [5.142, 8.47, 17.696], [4.654, 8.636, 21.496], [2.344, 3.409, 20.369], [7.461, 3.328, 16.16], [3.167, 8.663, 20.082], [2.056, 10.36, 20.452], [7.426, 0.452, 18.489], [4.706, 1.45, 21.749], [2.845, 10.558, 16.669], [6.288, 6.599, 17.434], [10.076, 8.429, 21.653], [0.824, 6.84, 21.957], [5.89, 8.579, 19.72], [3.245, 5.202, 20.141], [1.174, 0.884, 15.808], [6.232, 2.14, 22.757], [4.915, 5.082, 18.058], [10.299, 6.8, 16.626], [9.102, 3.36, 22.457], [7.38, 6.728, 20.558], [8.067, 7.311, 16.774], [8.49, 1.27, 21.027], [3.96, 3.369, 18.742], [4.774, 5.337, 21.65], [4.12, 3.468, 14.894], [9.379, 9.189, 17.0], [1.697, 10.239, 18.346], [0.947, 4.364, 17.054], [3.931, 3.414, 21.82], [8.575, 4.767, 17.002], [6.85, 8.971, 16.766], [3.852, 4.556, 13.28], [6.003, 7.166, 21.933], [3.184, 1.545, 20.228], [2.138, 6.864, 20.388], [8.104, 10.724, 16.696], [4.43, 10.372, 18.161], [6.463, 4.693, 22.437], [6.282, 3.54, 17.803], [0.574, 2.75, 15.714], [6.443, 1.416, 16.235], [0.566, 8.596, 17.826], [7.292, 3.207, 21.517], [10.224, 6.581, 14.647], [8.204, 8.176, 12.187], [3.0, 8.319, 14.533], [0.756, 0.341, 13.625], [1.857, 4.867, 13.409], [5.692, 10.552, 14.884], [9.779, 1.77, 10.309], [7.067, 5.422, 14.036], [4.524, 5.888, 12.121], [10.227, 2.106, 13.834], [4.666, 1.656, 14.042], [2.122, 3.255, 14.642], [4.331, 9.308, 15.81], [8.031, 3.644, 14.125], [10.056, 8.841, 11.536], [3.769, 1.854, 16.554]]}, "notes_on_the_results": {"known_limit": "The melt's height was fixed by an assumed volume for each oxide, mostly near its crystal's, so the added thickness largely repeats that input, and says little about which volumes suit a glass. Also, the blank's own HfO₂ opens about two Si–O–Si bridges a cell, and leaves about four more oxygens on one Si, so a gain in bridges against the blank needn't mean that a layer makes any. "}, "run_times": ["melt and quench of 2 cells with the learned potential PET-MAD, 64 runs (160 atoms): 1,959 to 4,689 s each on 4 vCPUs (AMD EPYC, Intel Xeon).", "r²SCAN relaxation, 128 runs (160 atoms): 95 to 532 s each on 16 vCPUs (AMD EPYC, Intel Xeon).", "HSE06 single point, 4 runs (160 atoms): 400 to 609 s each on 16 vCPUs (AMD EPYC, Intel Xeon)."]}